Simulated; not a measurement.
{"formula": "Y3Al5O12", "space_group": "Ia-3d", "property": "a dopant's or impurity's charge states, levels and formation energy", "of": {"defect": "Ir on Al's site", "site": ["Al", "16a", 0, 0, 0]}, "series": ["Guests on Al's site in Y3Al5O12 (Ia-3d)", "Ir on Al's site in different crystals"], "results": {"r²SCAN": {"method": {"name": "r²SCAN supercell at one k-point, searched from several starting structures in PBEsol, corrected for its size, and set against HSE06's band edges, with the energies of the states that are stable or nearly so from a larger supercell of 160 atoms", "program": "VASP 6.6.1 for the supercells and the alignment of the band edges, and our DFT code for the host's permittivities, gap in HSE06 and competing phases, with our own scripts for the search, the relaxations and the size correction", "known_error": "As it's run here, against 33 measured levels of 4d and 5d metals on a site (21 in Si or Ge), this method was 0.18 eV off on average, or 14% of the gap (35% at worst), and mostly too high, where guessing mid-gap is 26% off. Any that it didn't find in the gap (5) count as at its edge. That passed our mark. The tests of the method as it's run here weren't blind: the calculation, and our rules for which values count, were refined after results on those cases had been seen, though nothing was fitted to them. Formation energies were checked only for 8 interstitial 3d metals in Si, and were 0.43 eV (16%) from measured ones on average, and mostly too low.", "formation_energies": "They are VASP's, all lowered by 0.17 eV, which is our DFT code's difference from it on single points at a charge of 0, each with its own elements. That is because VASP's PAW files here are lighter. At a charge of +3 the shifted energy still lies about 0.26 eV above our DFT code's."}, "values": {"host_band_gap_in_HSE06_eV": 6.25, "stable_charges": [3, 2, 1, 0, -2, -4], "further_charges_may_be_stable": true, "transition_levels": [{"charges": "+3/+2", "above_valence_band_eV": 0.64, "below_conduction_band_eV": 5.61}, {"charges": "+2/+1", "above_valence_band_eV": 1.61, "below_conduction_band_eV": 4.64}, {"charges": "+1/0", "above_valence_band_eV": 2.71, "below_conduction_band_eV": 3.55}, {"charges": "0/-2", "above_valence_band_eV": 5.75, "below_conduction_band_eV": 0.5}, {"charges": "-2/-4", "above_valence_band_eV": 5.89, "below_conduction_band_eV": 0.37}], "formation_energy_with_fermi_level_at_valence_band_top_eV": {"+3": -3.89, "+2": -3.24, "+1": -1.63, "0": 1.07, "-1": 6.85, "-2": 12.57, "-3": 18.55, "-4": 24.35}, "formation_energy_with_fermi_level_in_mid_gap_eV": 1.07, "growth_for_these_energies": {"favours_the_defect": "most", "chemical_potentials_from_elements_at_0_K_eV": {"Ir": 0.0, "Al": -6.28}, "in_equilibrium_with": ["elemental Ir", "solid IrO₂ from the Materials Project", "solid Y₂Ir₂O₇ from the Materials Project"]}, "unpaired_electrons": {"+3": 3, "+2": 2, "+1": 1, "0": 0, "-2": 0, "-4": 0}, "capture_of_a_carrier": {"charge_before": 1, "captures": "electron", "zero_phonon_line_eV": 3.55, "relaxation_energy_eV": 0.9, "mean_phonon_energy_meV": 81, "huang_rhys_factor": 11.0, "classical_barrier_to_nonradiative_capture_eV": 1.96, "emission_peak_if_radiative_eV": 2.65, "emission_width_at_300_K_eV": 0.66}}, "bader_charges": {"method": "Bader's partition of r²SCAN's density in our DFT code, on VASP's structures and spins, in units of e. They are usually much smaller than formal charges.", "by_the_cell's_charge": {"+3": {"guest": 2.34, "atom_that_it_replaces": 2.61, "nearest_neighbours": [{"element": "O", "count": 6, "mean_charge": -1.27, "in_the_perfect_crystal": -1.64}]}, "+2": {"guest": 2.11, "atom_that_it_replaces": 2.61, "nearest_neighbours": [{"element": "O", "count": 6, "mean_charge": -1.33, "in_the_perfect_crystal": -1.64}]}, "+1": {"guest": 1.81, "atom_that_it_replaces": 2.61, "nearest_neighbours": [{"element": "O", "count": 6, "mean_charge": -1.39, "in_the_perfect_crystal": -1.64}]}, "0": {"guest": 1.41, "atom_that_it_replaces": 2.61, "nearest_neighbours": [{"element": "O", "count": 6, "mean_charge": -1.45, "in_the_perfect_crystal": -1.64}]}, "−2": {"guest": 0.41, "atom_that_it_replaces": 2.61, "nearest_neighbours": [{"element": "O", "count": 4, "mean_charge": -1.47, "in_the_perfect_crystal": -1.64}]}, "−4": {"guest": -0.78, "atom_that_it_replaces": 2.61, "nearest_neighbours": [{"element": "Al", "count": 1, "mean_charge": 2.53, "in_the_perfect_crystal": 2.57}, {"element": "O", "count": 2, "mean_charge": -1.42, "in_the_perfect_crystal": -1.64}]}}}, "second_code": {"method": "Our DFT code repeated the stable states in r²SCAN as single points on VASP's structures and spins, with its own PAW files and its own energies of the elements. It then searched each for a lower electronic state, with the spin free and the atoms held. The structures, the band edges, any change in a larger supercell and any hydrogen-like estimate are taken from the first calculation, so those aren't checked.", "levels_above_valence_band": {"(+3/+2)": {"VASP_eV": 0.64, "dft_eV": 0.72, "difference_as_percent_of_the_gap": 1.2}, "(+2/+1)": {"VASP_eV": 1.61, "dft_eV": 1.7, "difference_as_percent_of_the_gap": 1.5}, "(+1/0)": {"VASP_eV": 2.71, "dft_eV": 2.8, "difference_as_percent_of_the_gap": 1.5}, "(0/−2)": {"VASP_eV": 5.75, "dft_eV": 5.77, "difference_as_percent_of_the_gap": 0.3}, "(−2/−4)": {"VASP_eV": 5.89, "dft_eV": 5.87, "difference_as_percent_of_the_gap": -0.3}}, "formation_energy_from_the_elements_in_mid_gap": {"VASP_eV": 7.51, "dft_eV": 7.35, "difference_as_percent": -2.2}, "search_by_charge": {"+3": "It found no state more than 0.05 eV lower.", "+2": "It found no state more than 0.05 eV lower.", "+1": "It found no state more than 0.05 eV lower.", "0": "It found no state more than 0.05 eV lower.", "−2": "It found no state more than 0.05 eV lower.", "−4": "It found no state more than 0.05 eV lower."}}, "g0w0": {"method": "Our DFT code ran G₀W₀ from r²SCAN, without spin–orbit coupling, on the host's own cell, with a k-mesh of 2×2×2, and on the defect's closed shells, with the supercell's 80 sites and one k-point. A closed shell's quasiparticle gives the level with the atoms held, and our own code corrects that for the cell's size, taking its charge as a point. VASP's energy of the relaxation that follows is added where an electron leaves, and subtracted where one arrives. A level that takes several electrons at once is the mean of its steps. These levels weren't converged in the cell's size or checked against measurements, and a d or f level can depend strongly on the functional from which G₀W₀ starts.", "host's_gap_eV": 7.38, "levels": {"(+1/0)": {"r²SCAN's_level_as_percent_of_HSE06's_gap": 43, "G₀W₀'s_level_above_its_valence_band_eV": 3.13, "as_percent_of_its_gap": 42, "steps": [{"from_charge": 0, "to_charge": 1, "G₀W₀'s_level_with_the_atoms_held_eV": 2.21, "r²SCAN's_relaxation_energy_eV": 0.94, "change_in_a_larger_supercell_eV": -0.02}]}, "(0/−2)": {"r²SCAN's_level_as_percent_of_HSE06's_gap": 92, "no_value_in_G₀W₀": "Some of the charge went to a band."}}}}, "HSE06": {"method": {"name": "HSE06 supercell at one k-point, with the atoms relaxed from where r²SCAN left them after a search in PBEsol, and corrected for its size, with r²SCAN's changes of energy in a larger supercell of 160 atoms", "program": "Our DFT code, after the semilocal runs in VASP 6.6.1, with our own scripts for the search, the relaxations and the size correction", "known_error": "As it's run here, against 33 measured levels of 4d and 5d metals on a site (21 in Si or Ge), this method was 0.12 eV off on average, or 10% of the gap (32% at worst), and mostly too high, where guessing mid-gap is 26% off. Any that it didn't find in the gap (6) count as at its edge. That passed our mark. The tests of the method as it's run here weren't blind: the calculation, and our rules for which values count, were refined after results on those cases had been seen, though nothing was fitted to them."}, "values": {"host_band_gap_eV": 6.28, "stable_charges": [3, 2, 1, 0, -1, -2, -4], "further_charges_may_be_stable": true, "transition_levels": [{"charges": "+3/+2", "above_valence_band_eV": 0.35, "below_conduction_band_eV": 5.93}, {"charges": "+2/+1", "above_valence_band_eV": 1.39, "below_conduction_band_eV": 4.89}, {"charges": "+1/0", "above_valence_band_eV": 2.6, "below_conduction_band_eV": 3.68}, {"charges": "0/-1", "above_valence_band_eV": 5.82, "below_conduction_band_eV": 0.46}, {"charges": "-1/-2", "above_valence_band_eV": 5.85, "below_conduction_band_eV": 0.44}, {"charges": "-2/-4", "above_valence_band_eV": 5.86, "below_conduction_band_eV": 0.42}]}}, "DD-RSH-CAM": {"method": {"name": "DD-RSH-CAM supercell at one k-point, with the atoms relaxed from where r²SCAN left them after a search in PBEsol, and corrected for its size, with r²SCAN's changes of energy in a larger supercell of 160 atoms", "program": "Our DFT code, after the semilocal runs in VASP 6.6.1, with our own scripts for the search, the relaxations and the size correction", "known_error": "As it's run here, against 31 measured levels of 4d and 5d metals on a site (21 in Si or Ge), this method was 0.17 eV off on average, or 13% of the gap (32% at worst), and mostly too high, where guessing mid-gap is 25% off. Any that it didn't find in the gap (6) count as at its edge. That passed our mark. It gave no value for 2 more. The tests of the method as it's run here weren't blind: the calculation, and our rules for which values count, were refined after results on those cases had been seen, though nothing was fitted to them."}, "values": {"host_band_gap_eV": 8.08, "stable_charges": [3, 2, 1, 0, -1, -4], "further_charges_may_be_stable": true, "transition_levels": [{"charges": "+3/+2", "above_valence_band_eV": 1.16, "below_conduction_band_eV": 6.92}, {"charges": "+2/+1", "above_valence_band_eV": 2.28, "below_conduction_band_eV": 5.79}, {"charges": "+1/0", "above_valence_band_eV": 3.6, "below_conduction_band_eV": 4.48}, {"charges": "0/-1", "above_valence_band_eV": 6.9, "below_conduction_band_eV": 1.18}, {"charges": "-1/-4", "above_valence_band_eV": 7.18, "below_conduction_band_eV": 0.9}], "capture_of_a_carrier": {"charge_before": 1, "captures": "electron", "zero_phonon_line_eV": 4.48, "relaxation_energy_eV": 1.04, "mean_phonon_energy_meV": 88, "huang_rhys_factor": 11.9, "classical_barrier_to_nonradiative_capture_eV": 2.83, "emission_peak_if_radiative_eV": 3.44, "emission_width_at_300_K_eV": 0.74}}}}, "formation_energy_from_the_elements_in_mid_gap": {"about": "The guest comes from its element at 0 K, and any atom that it replaces returns to its own, so no compound limits their chemical potentials. The Fermi level is in the middle of HSE06's gap, and each method has its own lowest charge there. The elements have r²SCAN's structures and magnetic orders in each method, but for weak moments and moves worth under 0.05 eV, and any change that r²SCAN found in a larger supercell is added in each. Unless it's noted otherwise, the r²SCAN and rev-vdW-DF2 values are VASP's, shifted by our DFT code's difference from it on single points in r²SCAN. The HSE06 value comes from the same code and supercells as its levels, with no dispersion forces. The rev-vdW-DF2 value comes from single points in VASP on r²SCAN's structures and spins, at each charge within 0.5 eV of the lowest in r²SCAN. HSE06's and rev-vdW-DF2's formation energies haven't been checked against measurements. HSE06's value rests on elemental Ir, and a hybrid is poorly suited to a metal with partly filled d bands.", "r²SCAN": {"program": "VASP, shifted towards our DFT code", "charge": 0, "energy_eV": 7.35}, "HSE06": {"program": "our DFT code", "charge": 0, "energy_eV": 6.79, "by_charge_with_fermi_level_at_valence_band_top_eV": {"+3": 2.44, "+2": 2.79, "+1": 4.18, "0": 6.79, "−1": 12.61, "−2": 18.45, "−4": 30.18}}, "rev-vdW-DF2": {"program": "VASP, shifted towards our DFT code", "charge": 0, "energy_eV": 7.34}, "agreement": {"on_the_sign": "they agree", "spread_eV": 0.56, "spread_as_percent_of_the_mean_size": 8}}, "explaining_quantities": {"about": "These are for the first supercell, and the charges that came out stable, except those whose energy is only an estimate. Each functional relaxes from the last one's structure, and stops once it's predicted to gain under 8 meV more (16 in r²SCAN, after its first step), so distances may be a few hundredths of an Å off its own minimum, or still the last one's. One k-point can split bonds that should be equal, by as much as 6% for a soft centre in a narrow gap, and so a splitting of that size doesn't show a real distortion. A guest's move off its site may be false too. Orbitals are Kohn–Sham ones at the supercell's one k-point, which misses the band edges, and count from that functional's own valence-band top with no correction for the cell's charge, so they aren't transition levels. The nearest atoms needn't all be bonded.", "host_band_edges_on_r²SCAN's_structure_with_the_mean_potentials_aligned": {"r²SCAN": {"valence_band_top_eV": 0.0, "conduction_band_bottom_eV": 5.12}, "HSE06": {"valence_band_top_eV": -0.83, "conduction_band_bottom_eV": 5.42}}, "host_static_permittivity_in_r²SCAN_principal_values": [11.2, 11.2, 11.2], "r²SCAN": {"moments_and_shares": "within VASP's atomic spheres", "nearest_atoms_of_the_replaced_atom_Å": {"O": [1.92, 1.92, 1.92, 1.92, 1.92, 1.92]}, "by_charge": {"+3": {"no_atom_moved_in_this_functional": true, "nearest_atoms_Å": {"O": [1.93, 1.93, 1.93, 1.93, 1.93, 1.93]}, "guest_off_its_site_Å": 0.0, "largest_move_of_a_host_atom_Å": 0.13, "the_cell's_moment_μB": 3, "moment_on_the_guest_μB": 1.57, "highest_filled_orbital": {"eV": -0.2, "percent_on_the_guest": 0}, "lowest_empty_orbital": {"eV": 0.45, "percent_on_the_guest": 56}}, "+2": {"nearest_atoms_Å": {"O": [1.97, 1.97, 1.97, 1.97, 1.97, 1.97]}, "guest_off_its_site_Å": 0.0, "largest_move_of_a_host_atom_Å": 0.11, "the_cell's_moment_μB": 2, "moment_on_the_guest_μB": 1.21, "highest_filled_orbital": {"eV": 0.71, "percent_on_the_guest": 61}, "lowest_empty_orbital": {"eV": 1.24, "percent_on_the_guest": 63}}, "+1": {"nearest_atoms_Å": {"O": [2.0, 2.0, 2.02, 2.05, 2.05]}, "guest_off_its_site_Å": 0.0, "largest_move_of_a_host_atom_Å": 0.13, "the_cell's_moment_μB": 1, "moment_on_the_guest_μB": 0.7, "highest_filled_orbital": {"eV": 1.4, "percent_on_the_guest": 66}, "lowest_empty_orbital": {"eV": 1.93, "percent_on_the_guest": 71}}, "0": {"nearest_atoms_Å": {"O": [2.08, 2.08, 2.08, 2.08, 2.08, 2.08]}, "guest_off_its_site_Å": 0.0, "largest_move_of_a_host_atom_Å": 0.17, "the_cell's_moment_μB": 0, "highest_filled_orbital": {"eV": 2.13, "percent_on_the_guest": 74}, "lowest_empty_orbital": {"eV": 5.3, "percent_on_the_guest": 25}}, "-2": {"nearest_atoms_Å": {"O": [2.06, 2.07, 2.09, 2.11, 2.55], "Y": [3.03]}, "guest_off_its_site_Å": 0.33, "largest_move_of_a_host_atom_Å": 1.49, "the_cell's_moment_μB": 0, "highest_filled_orbital": {"eV": 2.85, "percent_on_the_guest": 71}, "lowest_empty_orbital": {"eV": 5.4, "percent_on_the_guest": 4}}, "-4": {"nearest_atoms_Å": {"O": [2.03, 2.53, 2.63], "Al": [2.29, 2.47]}, "guest_off_its_site_Å": 1.19, "largest_move_of_a_host_atom_Å": 0.67, "the_cell's_moment_μB": 0, "highest_filled_orbital": {"eV": 3.78, "percent_on_the_guest": 78}, "lowest_empty_orbital": {"eV": 5.64, "percent_on_the_guest": 1}}}}, "HSE06": {"moments_and_shares": "Hirshfeld's and Voronoi's, in our DFT code", "nearest_atoms_of_the_replaced_atom_Å": {"O": [1.93, 1.93, 1.92, 1.93, 1.93, 1.93]}, "by_charge": {"+3": {"nearest_atoms_Å": {"O": [1.91, 1.91, 1.91, 1.91, 1.91, 1.91]}, "guest_off_its_site_Å": 0.0, "largest_move_of_a_host_atom_Å": 0.15, "the_cell's_moment_μB": 3, "moment_on_the_guest_μB": 1.65, "highest_filled_orbital": {"eV": -0.2, "percent_on_the_guest": 0}, "lowest_empty_orbital": {"eV": 1.58, "percent_on_the_guest": 51}}, "+2": {"nearest_atoms_Å": {"O": [1.94, 1.94, 1.95, 1.95, 1.95, 1.95]}, "guest_off_its_site_Å": 0.0, "largest_move_of_a_host_atom_Å": 0.11, "the_cell's_moment_μB": 2, "moment_on_the_guest_μB": 1.25, "highest_filled_orbital": {"eV": 0.58, "percent_on_the_guest": 47}, "lowest_empty_orbital": {"eV": 2.47, "percent_on_the_guest": 57}}, "+1": {"nearest_atoms_Å": {"O": [1.98, 1.98, 1.99, 1.99, 2.03, 2.03]}, "guest_off_its_site_Å": 0.0, "largest_move_of_a_host_atom_Å": 0.11, "the_cell's_moment_μB": 1, "moment_on_the_guest_μB": 0.71, "highest_filled_orbital": {"eV": 1.3, "percent_on_the_guest": 55}, "lowest_empty_orbital": {"eV": 3.32, "percent_on_the_guest": 63}}, "0": {"nearest_atoms_Å": {"O": [2.05, 2.05, 2.05, 2.05, 2.05, 2.05]}, "guest_off_its_site_Å": 0.0, "largest_move_of_a_host_atom_Å": 0.14, "the_cell's_moment_μB": 0, "highest_filled_orbital": {"eV": 2.23, "percent_on_the_guest": 63}, "lowest_empty_orbital": {"eV": 6.53, "percent_on_the_guest": 2}}, "-1": {"nearest_atoms_Å": {"O": [2.09, 2.09, 2.09, 2.09, 2.36, 2.36]}, "guest_off_its_site_Å": 0.0, "largest_move_of_a_host_atom_Å": 0.45, "the_cell's_moment_μB": 1, "moment_on_the_guest_μB": 0.74, "highest_filled_orbital": {"eV": 4.12, "percent_on_the_guest": 60}, "lowest_empty_orbital": {"eV": 6.57, "percent_on_the_guest": 1}}, "-2": {"nearest_atoms_Å": {"O": [2.05, 2.06, 2.07, 2.09, 2.57], "Y": [3.01]}, "guest_off_its_site_Å": 0.33, "largest_move_of_a_host_atom_Å": 1.47, "the_cell's_moment_μB": 0, "highest_filled_orbital": {"eV": 3.17, "percent_on_the_guest": 60}, "lowest_empty_orbital": {"eV": 6.56, "percent_on_the_guest": 2}}, "-4": {"nearest_atoms_Å": {"O": [2.04, 2.54, 2.65], "Al": [2.29, 2.47]}, "guest_off_its_site_Å": 1.2, "largest_move_of_a_host_atom_Å": 0.66, "the_cell's_moment_μB": 0, "highest_filled_orbital": {"eV": 3.85, "percent_on_the_guest": 67}, "lowest_empty_orbital": {"eV": 6.8, "percent_on_the_guest": 1}}}}, "DD-RSH-CAM": {"moments_and_shares": "Hirshfeld's and Voronoi's, in our DFT code", "nearest_atoms_of_the_replaced_atom_Å": {"O": [1.92, 1.92, 1.92, 1.92, 1.92, 1.92]}, "by_charge": {"+3": {"nearest_atoms_Å": {"O": [1.89, 1.89, 1.89, 1.89, 1.89, 1.89]}, "guest_off_its_site_Å": 0.0, "largest_move_of_a_host_atom_Å": 0.16, "the_cell's_moment_μB": 3, "moment_on_the_guest_μB": 1.81, "highest_filled_orbital": {"eV": -0.19, "percent_on_the_guest": 0}, "lowest_empty_orbital": {"eV": 3.39, "percent_on_the_guest": 55}}, "+2": {"nearest_atoms_Å": {"O": [1.93, 1.93, 1.93, 1.93, 1.93, 1.93]}, "guest_off_its_site_Å": 0.0, "largest_move_of_a_host_atom_Å": 0.12, "the_cell's_moment_μB": 2, "moment_on_the_guest_μB": 1.36, "highest_filled_orbital": {"eV": 0.47, "percent_on_the_guest": 44}, "lowest_empty_orbital": {"eV": 4.4, "percent_on_the_guest": 60}}, "+1": {"nearest_atoms_Å": {"O": [1.97, 1.97, 1.98, 1.98]}, "guest_off_its_site_Å": 0.0, "largest_move_of_a_host_atom_Å": 0.1, "the_cell's_moment_μB": 1, "moment_on_the_guest_μB": 0.76, "highest_filled_orbital": {"eV": 1.26, "percent_on_the_guest": 53}, "lowest_empty_orbital": {"eV": 5.46, "percent_on_the_guest": 66}}, "0": {"nearest_atoms_Å": {"O": [2.05, 2.05, 2.05, 2.05, 2.05, 2.05]}, "guest_off_its_site_Å": 0.0, "largest_move_of_a_host_atom_Å": 0.14, "the_cell's_moment_μB": 0, "highest_filled_orbital": {"eV": 2.11, "percent_on_the_guest": 62}, "lowest_empty_orbital": {"eV": 8.33, "percent_on_the_guest": 1}}, "-1": {"nearest_atoms_Å": {"O": [2.1, 2.1, 2.1, 2.1, 2.37, 2.37]}, "guest_off_its_site_Å": 0.0, "largest_move_of_a_host_atom_Å": 0.47, "the_cell's_moment_μB": 1, "moment_on_the_guest_μB": 0.78, "highest_filled_orbital": {"eV": 3.99, "percent_on_the_guest": 59}, "lowest_empty_orbital": {"eV": 8.38, "percent_on_the_guest": 0}}, "-4": {"nearest_atoms_Å": {"O": [2.0, 2.03, 2.55, 2.68], "Al": [2.3, 2.49]}, "guest_off_its_site_Å": 1.2, "largest_move_of_a_host_atom_Å": 0.67, "the_cell's_moment_μB": 0, "highest_filled_orbital": {"eV": 4.22, "percent_on_the_guest": 58}, "lowest_empty_orbital": {"eV": 8.6, "percent_on_the_guest": 0}}}}}, "structure": {"host": {"relaxed_in": "r²SCAN", "relaxed_by": "our DFT code", "cell": {"a": 12.01}, "sites": [["Y", "24c", 0.125, 0, 0.25], ["Al", "16a", 0, 0, 0], ["Al", "24d", 0.375, 0, 0.25], ["O", "96h", 0.0307, 0.0504, 0.649]], "starting_structure": "a measured one from the Crystallography Open Database"}, "defect_in_r²SCAN": {"supercell_vectors_Å": [[6.005, 6.005, -6.005], [6.005, 6.005, 6.005], [6.005, -6.005, -6.005]], "the_16_nearest_atoms_from_the_guest_by_charge_Å": {"+3": [["O", -0.59, -1.8, 0.38], ["O", 0.59, 1.8, -0.38], ["O", 0.39, -0.59, -1.8], ["O", -0.39, 0.59, 1.8], ["O", -1.8, 0.38, -0.59], ["O", 1.8, -0.38, 0.59], ["Al", -3.07, 1.54, 0.03], ["Al", 3.07, -1.54, -0.03], ["Al", -0.03, 3.07, -1.54], ["Al", 0.03, -3.07, 1.54], ["Al", 1.54, 0.03, -3.07], ["Al", -1.54, -0.03, 3.07], ["Y", 1.55, 0.02, 3.12], ["Y", -1.55, -0.02, -3.13], ["Y", -0.02, -3.13, -1.55], ["Y", 0.02, 3.13, 1.55]], "+2": [["O", 0.38, -0.61, -1.83], ["O", -1.83, 0.38, -0.61], ["O", 1.83, -0.38, 0.62], ["O", -0.38, 0.61, 1.83], ["O", -0.62, -1.84, 0.38], ["O", 0.62, 1.84, -0.37], ["Al", 3.06, -1.54, -0.03], ["Al", -3.06, 1.54, 0.03], ["Al", -0.03, 3.06, -1.54], ["Al", 1.54, 0.03, -3.06], ["Al", 0.03, -3.06, 1.54], ["Al", -1.54, -0.03, 3.06], ["Y", -1.54, -0.02, -3.1], ["Y", -3.1, -1.54, -0.02], ["Y", 3.1, 1.54, 0.02], ["Y", -0.02, -3.1, -1.54]], "+1": [["O", 0.37, -0.64, -1.85], ["O", -0.37, 0.64, 1.86], ["O", -1.87, 0.37, -0.66], ["O", 1.87, -0.37, 0.66], ["O", 0.68, 1.9, -0.37], ["O", -0.68, -1.9, 0.37], ["Al", 1.53, 0.02, -3.05], ["Al", -1.53, -0.02, 3.05], ["Al", -3.05, 1.53, 0.01], ["Al", 3.05, -1.53, -0.01], ["Al", -0.01, 3.06, -1.52], ["Al", 0.01, -3.06, 1.52], ["Y", -3.06, -1.53, -0.01], ["Y", 3.06, 1.53, 0.01], ["Y", 0.02, 3.08, 1.51], ["Y", -0.02, -3.08, -1.52]], "0": [["O", -1.92, 0.38, -0.71], ["O", -0.71, -1.92, 0.38], ["O", 0.71, 1.92, -0.38], ["O", 0.38, -0.71, -1.92], ["O", -0.37, 0.71, 1.92], ["O", 1.92, -0.38, 0.71], ["Y", -1.5, -0.01, -3.03], ["Y", -3.03, -1.51, -0.01], ["Y", 0.01, 3.03, 1.5], ["Y", 3.03, 1.51, 0.01], ["Y", -0.01, -3.03, -1.51], ["Y", 1.51, 0.01, 3.03], ["Al", -3.05, 1.52, 0.0], ["Al", -1.52, 0.0, 3.05], ["Al", 0.0, 3.06, -1.52], ["Al", 0.0, -3.06, 1.52]], "-2": [["O", -1.95, 0.09, -0.66], ["O", -0.45, 0.44, 1.97], ["O", 0.35, -0.94, -1.83], ["O", 1.86, -0.66, 0.73], ["O", -0.82, -2.37, 0.43], ["Y", 0.03, 2.65, 1.47], ["Al", 0.04, 2.68, -1.45], ["O", 1.38, 2.71, -0.34], ["Y", 2.96, 1.23, 0.1], ["Al", -3.1, 1.2, 0.04], ["Al", 1.46, -0.29, -3.01], ["Y", -1.54, -0.34, -2.97], ["Y", 1.46, -0.29, 3.04], ["Al", -1.56, -0.32, 3.1], ["Al", 2.99, -1.82, 0.04], ["Y", -2.99, -1.83, 0.06]], "-4": [["O", -1.77, -0.82, -0.48], ["O", 1.58, 1.26, 0.25], ["Al", 0.4, 2.03, -0.97], ["Al", -2.35, 0.57, 0.51], ["O", 0.89, -1.85, -1.49], ["O", 0.04, -0.19, 2.62], ["Y", 0.36, 1.94, 1.97], ["Y", -1.01, -1.04, -2.49], ["O", -0.79, 1.77, -2.27], ["O", 2.5, -1.3, 1.32], ["O", -0.34, -2.97, 0.97], ["Al", 1.95, -0.92, -2.46], ["O", -2.08, 1.76, 1.83], ["O", -0.2, 3.34, 0.15], ["Y", -2.49, -2.47, 0.62], ["O", 3.11, 0.25, -1.84]]}}}, "notes": {"on all the methods": ["Charges from +3 to −4 were calculated, in a supercell of 80 atoms whose images lie 10.4 Å apart. There, at one mean-value k-point, away from Γ, VASP relaxed 141 defect structures with PBEsol, and then, with r²SCAN, the best at each charge that the defect held. A relaxation stops, often at its first step in the second functional, once it is predicted to gain under 4 meV more in the first or 8 meV in the second (16 after its first step), and that gain is counted. One that runs out of steps may have up to 50 meV left. The size correction (after Kumagai and Oba) uses a static permittivity of 11.2. Of the structures in PBEsol, 56 began from random distortions on the reported site, at charges of +3, +2, +1, 0, −1, −2, −3 and −4, and five of these came to no usable end. Where PBEsol left other forms near the best there, the lowest few were relaxed in r²SCAN too. Last, ten in PBEsol began from the best structure of a nearby charge. That stage found no clearly lower state that is counted. Each of two sites of Al had its own search through the charges. The numbers here are for the site Al1, on which the defect costs least in r²SCAN, to within 0.1 eV, in mid-gap.", "The levels on the other site are only for information, and are from r²SCAN's energies in the first supercell, counted from HSE06's valence-band top. On Al2 it costs 2.50 eV more in mid-gap, and has (+4/+3) at 0.09 eV; (+3/+2) at 0.81 eV; (+2/+1) at 1.93 eV; (+1/0) at 2.90 eV; (0/−1) at 3.86 eV; (−1/−2) at 4.72 eV.", "An electron that might trap itself beside it wasn't sought.", "Only the nearest neighbours are listed, so longer bonds may be left out.", "An element's sites are numbered in the order in which the structure lists them.", "Every value leaves out spin–orbit coupling, which in r²SCAN hardly changes the host's gap. It is strong in the 5d shell of Ir, so any level or spin that involves that shell is less sure.", "The host was relaxed with its symmetry kept. On a coarser k-mesh that both codes took, VASP's gap with the supercell's PAW files differs from our DFT code's in HSE06 by +0.012 eV (+0.2%).", "DD-RSH-CAM's share of exact exchange comes from the electronic permittivity in r²SCAN, and wasn't made self-consistent. Fitted to the screening in the random-phase approximation on r²SCAN's bands, its inverse range is 1.45 Å⁻¹.", "The search can still miss a lower structure. In 91 settled defects of a random sample, twelve further random starting structures at each charge that they held lowered the least energy at some Fermi level by over 0.1 eV in 11, in r²SCAN's first supercell. The median of those falls was 0.4 eV (17% of the gap), and the largest 1.9 eV. Counting unstable charges too, 27 of 424 states fell by over 0.1 eV. This record's values include no such further random structures.", "To scale any error here, 0.1 eV is 1.6% of this crystal's gap in HSE06. The tests and other runs of ours that the methods' notes cite mostly used earlier builds of the programs."], "on r²SCAN": ["Aligned by the mean electrostatic potential, HSE06's valence-band top lies 0.83 eV below r²SCAN's, and its conduction-band bottom 0.31 eV above r²SCAN's, whose gap is 5.12 eV with the supercell's settings. Unless it is said below, a deep level stays put while those edges move, so its depth changes by that edge's shift.", "With r²SCAN, VASP also relaxed the states that are stable or nearly so in a larger supercell, of 160 atoms whose images lie 12.0 Å apart, and corrected them likewise. That changed their energies by −0.04 eV at +3, +0.04 eV at +2, 0.00 eV at +1, −0.03 eV at 0, −0.07 eV at −1, −0.11 eV at −2, −0.41 eV at −3 and −0.59 eV at −4. The results include those changes, while the structures and the relaxation that follows a capture are the first cell's. Any other charge takes the change of the nearest one that was repeated. Counting from the valence-band top, the first cell alone gave (+3/+2) at 0.56 eV; (+2/+1) at 1.66 eV; (+1/0) at 2.73 eV; (0/−2) at 5.79 eV; (−2/−4) at 6.13 eV. A still larger cell might move (−2/−4) by up to as much again, either way.", "The level (0/−2) takes more than one electron at once, but there the charge −1 lies 0.03 eV higher, so near that a negative U isn't shown. The level (−2/−4) takes more than one electron at once, but there the charge −3 lies 0.09 eV higher, so near that a negative U isn't shown.", "At a charge of +1, with one unpaired electron and 73% of the atoms' spin on one Ir, it has 6 O at 2.00 to 2.05 Å, where Al had 6 O at 1.92 Å. At a charge of +2, with two unpaired electrons and 63% of the atoms' spin on one Ir, it has 6 O at 1.97 Å, where Al had 6 O at 1.92 Å. At a charge of −2, it has 4 O at 2.06 to 2.11 Å, where Al had 6 O at 1.92 Å (of which 2 O are now 2.55 to 3.06 Å away), and lies 0.3 Å off the site, and one O atom has moved 1.5 Å away from the defect's site. At a charge of +3, with three unpaired electrons and 56% of the atoms' spin on one Ir, it has 6 O at 1.93 Å, where Al had 6 O at 1.92 Å.", "At a charge of +1 the defect can capture an electron from the conduction-band bottom, which frees 3.55 eV. The atoms then move, by 1.4 amu^½ Å in mass-weighted distance, and give 0.90 eV to phonons, so the emission peaks at 2.65 eV. Of that relaxation, 0.42 eV is the correction for the cell's size, mostly for the ions' polarisation beyond it. The motion and its forces are only those within the cell. By the forces that set off that motion, the phonons' mean energy is 81 meV, and so the Huang–Rhys factor is 11. That makes the band 0.64 eV wide at half its height in the cold, and 0.66 eV at 300 K. The two states' parabolas cross 2.0 eV up, which is the classical barrier to capture without light. Any error in HSE06's gap passes into these energies. Stiff modes rule the phonons' mean energy, so the Huang–Rhys factor is a lower bound. This isn't the light of a transition within Ir's own d or f shells, which wasn't calculated. The electron is taken from its band's edge, though by this method it first traps itself in this crystal, by perhaps 0.25 eV, which would lower the zero-phonon line by as much. In our tests of an earlier version of this method in GaN, emission peaks were 0.15 to 0.9 eV too low, or 4 to 26% of its gap.", "Where Ir has a partly filled d or f shell, its levels are less sure, since r²SCAN misplaces such a shell. The search stops at a charge of +3, though the defect may have more electrons to lose. So a level may be missing, and the formation energy too high where the Fermi level is low. Runs beyond it were made, but some didn't settle or moved atoms too far out for this cell.", "O₂ is taken as no richer than at 1000 K and 1 bar, and all else is at 0 K. With the Fermi level less than 1.63 eV above the valence-band top, or less than 0.17 eV below the conduction-band bottom, its energy is below zero, so it would form until it had pushed the Fermi level back.", "The size correction reaches 2.9 eV in the first supercell, so the energy at a charge of +3, −3 and −4 is less sure. The level (+3/+2) lies inside r²SCAN's own valence band, and would leave the gap if it moved with that edge to HSE06's. By this method, the last hole at a charge of +3 is bound hardly more deeply, if at all, than one that traps itself in the perfect crystal, which gains 0.66 eV with its self-interaction avoided. So it may belong or pass to the host, and that charge may not be stable. By this method, but for the move of the conduction-band bottom to HSE06's, the last electron at a charge of −2 and −4 is bound hardly more deeply, if at all, than one that traps itself in the perfect crystal, which gains perhaps 0.25 eV with its self-interaction avoided. So it may belong or pass to the host, and those charges may not be stable. Its structure at a charge of −4 isn't described here, and may differ by bonds that are broken or made. HSE06 often makes so wide a gap too narrow, by a few tenths of an eV or, in the widest, by over 2 eV, so levels may lie further from one edge or both than is given, and one just inside the true gap may be missed. The edges' error also passes into the formation energies of charged states, and of those with a shallow or localised carrier.", "The chemical potentials rest on energies at 0 K in r²SCAN, by our DFT code, of the elements, the host and any competing phases, each relaxed within its symmetry and searched for lower magnetic states in small cells. Those phases were picked from lists of known and predicted crystals by earlier calculations and learned potentials' estimates, so one may have been missed. Unmeasured cells that seem to be only the host with a little of the guest weren't counted."], "on HSE06": ["Our DFT code then relaxed the perfect cell and eight of the defect's structures in HSE06, on the same lattice. The perfect cell's atoms moved by up to 0.01 Å, which gained 0.02 eV, and the defect's structures were given the same moves beforehand. The valence-band top and the gap of 6.28 eV are HSE06's by our DFT code for the crystal's own cell, whose atoms were relaxed likewise, but on a k-mesh and with its symmetry kept. That widened the gap by 0.03 eV.", "At each structure's end our DFT code searched for a lower electronic state, with the net spin free. The atoms were held in that search, so it can miss a state that is lower only once they have moved. For the states that count it found none more than 0.03 eV lower.", "With r²SCAN, VASP also relaxed the states that are stable or nearly so in a larger supercell, of 160 atoms whose images lie 12.0 Å apart, and corrected them likewise. That changed their energies by −0.04 eV at +3, +0.04 eV at +2, 0.00 eV at +1, −0.03 eV at 0, −0.07 eV at −1, −0.11 eV at −2, −0.41 eV at −3 and −0.59 eV at −4. HSE06 wasn't run in that cell, and its energies at those charges are given the same changes. A still larger cell might move a level by up to as much again, either way. Any other charge takes the change of the nearest one that was repeated.", "It takes more than one electron at once (negative U), and there the charge −3 lies 0.12 eV higher.", "Counting from the valence-band top, the study from r²SCAN's energies, in HSE06's gap of 6.25 eV on r²SCAN's structure, has (+3/+2) at 0.64 eV; (+2/+1) at 1.61 eV; (+1/0) at 2.71 eV; (0/−2) at 5.75 eV; (−2/−4) at 5.89 eV.", "At a charge of 0, it has 6 O at 2.05 Å, where Al had 6 O at 1.93 Å. At a charge of +1, with one unpaired electron and 71% of the atoms' spin on one Ir, it has 6 O at 1.98 to 2.03 Å, where Al had 6 O at 1.93 Å. At a charge of −1, with one unpaired electron and 74% of the atoms' spin on one Ir, it has 6 O at 2.09 to 2.36 Å, where Al had 6 O at 1.93 Å. At a charge of +2, with two unpaired electrons and 63% of the atoms' spin on one Ir, it has 6 O at 1.95 Å, where Al had 6 O at 1.93 Å. At a charge of −2, it has 4 O at 2.05 to 2.09 Å, where Al had 6 O at 1.93 Å (of which 2 O are now 2.57 to 3.04 Å away), and lies 0.3 Å off the site, and one O atom has moved 1.5 Å away from the defect's site.", "The defect's own relaxation in HSE06 gained 0.10 eV at +3, 0.08 eV at +2, 0.06 eV at +1, 0.06 eV at 0, 0.04 eV at −1, 0.02 eV at −2, 0.03 eV at −3 and 0.01 eV at −4.", "Of that relaxation, 0.43 eV is the correction for the cell's size, mostly for the ions' polarisation beyond it. The motion and its forces are only those within the cell. By the forces that set off that motion, the phonons' mean energy is 84 meV, and so the Huang–Rhys factor is 11. That makes the band 0.65 eV wide at half its height in the cold, and 0.68 eV at 300 K. The two states' parabolas cross 2.1 eV up, which is the classical barrier to capture without light. Any error in HSE06's gap passes into these energies. Stiff modes rule the phonons' mean energy, so the Huang–Rhys factor is a lower bound. This isn't the light of a transition within Ir's own d or f shells, which wasn't calculated. This hybrid's light, as it's calculated here, wasn't checked against measurement.", "Where Ir has a partly filled d or f shell, its levels are less sure, since its starting structures and spins come from semilocal functionals, and a hybrid too can misplace such a shell. The search stops at a charge of +3, though the defect may have more electrons to lose. So a level may be missing where the Fermi level is low. Runs beyond it were made, but some didn't settle or moved atoms too far out for this cell.", "The charge −1 is stable by only 0.01 eV, which is within this method's error, so it may not be stable at all. In the study in r²SCAN, the last hole at a charge of +3 is bound hardly more deeply, if at all, than one that traps itself in the perfect crystal, which gains 0.66 eV with its self-interaction avoided. So it may belong or pass to the host, and that charge may not be stable. In the study in r²SCAN, but for the move of the conduction-band bottom to HSE06's, the last electron at a charge of −1, −2 and −4 is bound hardly more deeply, if at all, than one that traps itself in the perfect crystal, which gains perhaps 0.25 eV with its self-interaction avoided. So it may belong or pass to the host, and those charges may not be stable. HSE06 often makes so wide a gap too narrow, by a few tenths of an eV or, in the widest, by over 2 eV, so levels may lie further from one edge or both than is given, and one just inside the true gap may be missed."], "on DD-RSH-CAM": ["Our DFT code then relaxed the perfect cell and eight of the defect's structures in DD-RSH-CAM, on the same lattice. The perfect cell's atoms moved by up to 0.02 Å, which gained 0.08 eV, and the defect's structures were given the same moves beforehand. The valence-band top and the gap of 8.08 eV are DD-RSH-CAM's by our DFT code for the crystal's own cell, whose atoms were relaxed likewise, but on a k-mesh and with its symmetry kept. That widened the gap by 0.01 eV. DD-RSH-CAM's share of exact exchange falls from 100% at short range to 29% at long range, which is the inverse of the crystal's electronic permittivity, and is half way between at 0.3 Å.", "At each structure's end our DFT code searched for a lower electronic state, with the net spin free. The atoms were held in that search, so it can miss a state that is lower only once they have moved. For the states that count it found none more than 0.03 eV lower.", "With r²SCAN, VASP also relaxed the states that are stable or nearly so in a larger supercell, of 160 atoms whose images lie 12.0 Å apart, and corrected them likewise. That changed their energies by −0.04 eV at +3, +0.04 eV at +2, 0.00 eV at +1, −0.03 eV at 0, −0.07 eV at −1, −0.11 eV at −2, −0.41 eV at −3 and −0.59 eV at −4. DD-RSH-CAM wasn't run in that cell, and its energies at those charges are given the same changes. A still larger cell might move a level by up to as much again, either way. Any other charge takes the change of the nearest one that was repeated.", "As the Fermi level rises through the gap, the defect's charge goes from +3 to +2, then +1, then 0, then −1, then −4. (+3/+2) lies 1.16 eV above the valence-band top and 6.92 eV below the conduction-band bottom. (+2/+1) lies 2.28 eV above the valence-band top and 5.79 eV below the conduction-band bottom. (+1/0) lies 3.60 eV above the valence-band top and 4.48 eV below the conduction-band bottom. (0/−1) lies 6.90 eV above the valence-band top and 1.18 eV below the conduction-band bottom. (−1/−4) lies 7.18 eV above the valence-band top and 0.90 eV below the conduction-band bottom. It takes more than one electron at once (negative U), and there the charge −2 lies 0.20 eV higher and −3 lies 0.18 eV higher.", "Counting from the valence-band top, the study from r²SCAN's energies, in HSE06's gap of 6.3 eV, has (+3/+2) at 0.64 eV; (+2/+1) at 1.61 eV; (+1/0) at 2.71 eV; (0/−2) at 5.75 eV; (−2/−4) at 5.89 eV. That puts (+3/+2) 5.61 eV, (+2/+1) 4.64 eV, (+1/0) 3.55 eV, (0/−2) 0.50 eV and (−2/−4) 0.37 eV below HSE06's conduction-band bottom.", "At a charge of 0, it has 6 O at 2.05 Å, where Al had 6 O at 1.92 Å. At a charge of −1, with one unpaired electron and 77% of the atoms' spin on one Ir, it has 6 O at 2.10 to 2.37 Å, where Al had 6 O at 1.92 Å. At a charge of +2, with two unpaired electrons and 68% of the atoms' spin on one Ir, it has 6 O at 1.93 Å, where Al had 6 O at 1.92 Å. At a charge of +3, with three unpaired electrons and 61% of the atoms' spin on one Ir, it has 6 O at 1.89 Å, where Al had 6 O at 1.92 Å.", "At a charge of −2 it can rearrange, but the best such structure that was found misses being stable by 0.20 eV where it comes nearest: it has 4 O at 2.06 to 2.10 Å, where Al had 6 O at 1.92 Å (of which 2 O are now 2.59 to 3.06 Å away), and lies 0.3 Å off the site, and one O atom has moved 1.4 Å away from the defect's site.", "The defect's own relaxation in DD-RSH-CAM gained 0.25 eV at +3, 0.15 eV at +2, 0.10 eV at +1, 0.07 eV at 0, 0.04 eV at −1, 0.09 eV at −2, 0.10 eV at −3 and 0.07 eV at −4.", "At a charge of +1 the defect can capture an electron from the conduction-band bottom, which frees 4.48 eV. The atoms then move, by 1.5 amu^½ Å in mass-weighted distance, and give 1.04 eV to phonons, so the emission peaks at 3.44 eV. Of that relaxation, 0.44 eV is the correction for the cell's size, mostly for the ions' polarisation beyond it. The motion and its forces are only those within the cell. By the forces that set off that motion, the phonons' mean energy is 88 meV, and so the Huang–Rhys factor is 12. That makes the band 0.71 eV wide at half its height in the cold, and 0.74 eV at 300 K. The two states' parabolas cross 2.8 eV up, which is the classical barrier to capture without light. Any error in DD-RSH-CAM's gap passes into these energies. Stiff modes rule the phonons' mean energy, so the Huang–Rhys factor is a lower bound. This isn't the light of a transition within Ir's own d or f shells, which wasn't calculated. This hybrid's light, as it's calculated here, wasn't checked against measurement.", "Where Ir has a partly filled d or f shell, its levels are less sure, since its starting structures and spins come from semilocal functionals, and a hybrid too can misplace such a shell. The search stops at a charge of +3, though the defect may have more electrons to lose. So a level may be missing where the Fermi level is low. Runs beyond it were made, but some didn't settle or moved atoms too far out for this cell.", "In the study in r²SCAN, the last hole at a charge of +3 is bound hardly more deeply, if at all, than one that traps itself in the perfect crystal, which gains 0.66 eV with its self-interaction avoided. So it may belong or pass to the host, and that charge may not be stable. In the study in r²SCAN, but for the move of the conduction-band bottom to HSE06's, the last electron at a charge of −1 and −4 is bound hardly more deeply, if at all, than one that traps itself in the perfect crystal, which gains perhaps 0.25 eV with its self-interaction avoided. So it may belong or pass to the host, and those charges may not be stable. In our tests on oxides of Zn, Cd or main-group metals, DD-RSH-CAM's gap was usually wider than the measured one, in nine of them by 0.7 eV on average. So this gap may be too wide, and levels may lie nearer one edge or both than is given."]}, "run_times": ["HSE06 single point, with a search for lower states, in our DFT code, 2 runs (80 atoms): 194 to 205 s each on 8 vCPUs (AMD EPYC, Intel Xeon).", "HSE06 relaxation, with a search for lower states, in our DFT code, 9 runs (80 atoms): 130 to 4,797 s each on 8 vCPUs (AMD EPYC, Intel Xeon).", "HSE06 band edges of the host in our DFT code (80 atoms): 66 s on 16 vCPUs (AMD EPYC).", "HSE06 relaxation of the host's own cell in our DFT code (80 atoms): 94 s on 8 vCPUs (AMD EPYC).", "HSE06 band edges of the host in our DFT code (80 atoms): 434 s on 8 vCPUs (Intel Xeon).", "DD-RSH-CAM single point, with a search for lower states, in our DFT code, 2 runs (80 atoms): 225 to 325 s each on 8 vCPUs (AMD EPYC).", "DD-RSH-CAM relaxation, with a search for lower states, in our DFT code, 9 runs (80 atoms): 237 to 8,518 s each on 8 vCPUs (AMD EPYC, Intel Xeon).", "DD-RSH-CAM band edges of the host in our DFT code (80 atoms): 80 s on 16 vCPUs (AMD EPYC).", "DD-RSH-CAM relaxation of the host's own cell in our DFT code (80 atoms): 570 s on 8 vCPUs (Intel Xeon).", "DD-RSH-CAM band edges of the host in our DFT code (80 atoms): 540 s on 8 vCPUs (Intel Xeon).", "HSE06 single point of a reference in our DFT code, 2 runs (1 atoms): 11 to 20 s each on 8 vCPUs (AMD EPYC).", "r²SCAN single point, with a search for lower states, in our DFT code, 7 runs (80 atoms): 40 to 362 s each on 8 vCPUs (AMD EPYC, Intel Xeon).", "r²SCAN single point of a reference in our DFT code, 2 runs (1 atoms): 3 to 5 s each on 8 vCPUs (AMD EPYC).", "G₀W₀ of the host in our DFT code (80 atoms): 73 s on 16 vCPUs (Intel Xeon).", "G₀W₀ of a doped supercell in our DFT code, 2 runs (80 atoms): 46 to 50 s each on 16 vCPUs (AMD EPYC)."]}